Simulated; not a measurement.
{"formula": "CuPSe4", "space_group": "C2/c", "property": "Seebeck coefficient against doping and temperature", "of": {"carriers": "electrons"}, "method": {"name": "Boltzmann equation at a constant relaxation time, on HSE06's bands with spin–orbit coupling, as our own script fitted them to its levels and r²SCAN's", "program": "The DFT code and BoltzTraP2 26.3.1", "known_error": "In our tests on 16 doped crystals with gaps under 1 eV in r²SCAN, it missed 66 measured coefficients by 20 μV/K in the median, and nine in ten by under 70."}, "notes": ["BoltzTraP2 interpolated the bands from 602 k-points that symmetry leaves distinct, and misses further points near the edges by about 3 meV.", "Each mass is that of one parabolic band with as many electrons and the same conductivity or Seebeck coefficient. Those are of the electrons alone, and count the undoped crystal's own among them.", "The values without an axis are for grains of all orientations side by side. In so low a symmetry the axes are the conductivity's principal ones, which are found anew at each doping and temperature.", "While one sign of carrier conducts, the coefficient depends on how the relaxation time changes with energy, and not on its length. The second set of values has scattering in proportion to the density of states, which in doped crystals missed measurements by more, nearly always falling short, and sometimes had the wrong sign.", "The highest power factor is sought among the dopings of 10¹⁷ to 10²¹ per cm³ that give the coefficient the carriers' own sign, and leave the Fermi level within 0.5 eV of the gap.", "Doping only moves the Fermi level in the static crystal's bands, which is crude at 10²¹ per cm³. Phonon drag and polarons are left out, and whether the crystal can be so doped or so heated isn't calculated.", "The remaining notes are on the crystal's structure and ground state.", "r²SCAN+rVV10 puts Cu's and Ag's filled d levels too high, so such a compound's gap is typically 0.6 to 1.1 eV too narrow, and can close."], "caution": "Some of these results are doubtful; see the notes after them.", "values": {"net_doping_per_cm3": [1e+18, 1e+19, 1e+20, 1e+21], "seebeck_coefficient_microvolt_per_K": {"300 K": [-606, -410, -228, -72], "600 K": [-700, -502, -306, -122], "900 K": [-685, -540, -343, -149]}, "seebeck_coefficient_with_scattering_by_density_of_states_microvolt_per_K": {"300 K": [-488, -295, -139, -37], "600 K": [-626, -429, -240, -91], "900 K": [-666, -493, -299, -126]}, "seebeck_coefficient_by_axis_microvolt_per_K": {"best conducting": {"300 K": [-618, -422, -237, -78], "600 K": [-709, -511, -314, -128], "900 K": [-719, -547, -349, -153]}, "second": {"300 K": [-582, -386, -209, -68], "600 K": [-688, -490, -296, -120], "900 K": [-692, -535, -338, -148]}, "third": {"300 K": [-631, -434, -242, -44], "600 K": [-683, -485, -286, -80], "900 K": [-416, -506, -311, -108]}}, "conductivity_over_relaxation_time_1e18_per_ohm_m_s": {"300 K": [0.029, 0.29, 2.8, 25], "600 K": [0.026, 0.25, 2.5, 22], "900 K": [0.025, 0.22, 2.2, 20]}, "conductivity_over_relaxation_time_by_axis_1e18_per_ohm_m_s": {"best conducting": {"300 K": [0.049, 0.49, 5.0, 47], "600 K": [0.047, 0.47, 4.6, 43], "900 K": [0.046, 0.42, 4.2, 39]}, "second": {"300 K": [0.031, 0.31, 2.8, 21], "600 K": [0.024, 0.23, 2.3, 19], "900 K": [0.022, 0.2, 1.9, 17]}, "third": {"300 K": [0.007, 0.071, 0.75, 6.5], "600 K": [0.0063, 0.063, 0.63, 4.8], "900 K": [0.0064, 0.049, 0.48, 3.7]}}, "undoped_seebeck_coefficient_microvolt_per_K": {"600 K": -484, "900 K": -376}, "undoped_seebeck_coefficient_with_scattering_by_density_of_states_microvolt_per_K": {"600 K": -820, "900 K": -584}, "undoped_seebeck_coefficient_by_axis_microvolt_per_K": {"best conducting": {"600 K": -895, "900 K": -620}, "second": {"600 K": -644, "900 K": -468}, "third": {"600 K": 612, "900 K": 420}}, "undoped_conductivity_over_relaxation_time_1e18_per_ohm_m_s": {"600 K": 9.6e-05, "900 K": 0.0091}, "undoped_conductivity_over_relaxation_time_by_axis_1e18_per_ohm_m_s": {"best conducting": {"600 K": 0.00014, "900 K": 0.014}, "second": {"600 K": 8e-05, "900 K": 0.0075}, "third": {"600 K": 6.5e-05, "900 K": 0.0053}}, "undoped_carriers_of_each_sign_per_cm3": {"600 K": 2700000000000000.0, "900 K": 3e+17}, "fermi_level_above_the_conduction_band_bottom_eV": {"300 K": [-0.1, -0.04, 0.02, 0.14], "600 K": [-0.28, -0.16, -0.04, 0.12], "900 K": [-0.47, -0.3, -0.12, 0.09]}, "conductivity_mass_in_electron_masses": {"300 K": [0.97, 0.97, 0.99, 1.1], "600 K": [1.1, 1.1, 1.1, 1.3], "900 K": [1.3, 1.3, 1.3, 1.4]}, "seebeck_mass_in_electron_masses": {"300 K": [2.4, 2.4, 2.6, 2.5], "600 K": [2.5, 2.5, 2.5, 2.3], "900 K": [2.2, 2.2, 2.2, 2.0]}, "highest_power_factor_over_relaxation_time_1e10_W_per_m_K2_s": {"300 K": 18, "600 K": 36, "900 K": 46}, "doping_at_that_power_factor_per_cm3": {"300 K": 3e+20, "600 K": 5e+20, "900 K": 7e+20}, "seebeck_coefficient_at_that_power_factor_microvolt_per_K": {"300 K": -150, "600 K": -169, "900 K": -181}, "gap_of_these_bands_eV": 1.24}, "structure": {"cell": {"a": 12.777, "b": 9, "c": 5.842, "beta": 105.59}, "sites": [["Cu", "4c", 0.25, 0.25, 0], ["P", "4e", 0, 0.7482, 0.25], ["Se", "8f", 0.0992, 0.3743, 0.0601], ["Se", "8f", 0.1354, 0.1288, 0.6717]], "relaxed_in": "r²SCAN+rVV10", "starting_structure": "a calculated one from the Alexandria database"}, "ground_state": {"method": "r²SCAN+rVV10", "program": "dft", "energy_above_hull_meV_per_atom": 45, "magnetic_order": "none"}, "notes_on_the_results": {"notes": ["The bands are r²SCAN's, corrected by a fit to HSE06's own levels at 49 k-points. Near the edges the fit misses a point that is left out of it by about 15 meV, on average.", "The bands have a gap of 1.24 eV, against a gap of 0.73 eV in r²SCAN with spin–orbit coupling.", "Within 0.3 eV of their bottom, the conduction bands have minima at Γ (one valley) and at a point near k = (0.1, 0, 0.19) (2 valleys, 0.13 eV higher). Here k is in the reciprocal axes of the conventional cell. Near the valence band's top the fit misses one of HSE06's own levels by 37 meV. Valleys with a barrier of under 15 meV between them count as one.", "The undoped crystal's own electrons and holes change the coefficient by 10 μV/K or more up to 10¹⁸ per cm³ at 900 K, and the second set's often at heavier doping and lower temperature too. Those values hang on the gap, and on giving electrons and holes the same relaxation time.", "The undoped values hang on the gap, and the coefficient above all on the assumption that electrons and holes have the same relaxation time. At 600 K they hold only for a perfect crystal, since a real one's defects can outnumber so few carriers. At 600 K the coefficient can be tens of μV/K off, since the sums count no state over 18 kT from the Fermi level. At 300 K the gap is too wide for the sums to give them.", "The remaining notes are on the crystal's structure and ground state.", "The crystal's relaxation began in space group P-1 with 12 atoms in the primitive cell, and ended within 0.03 Å of the higher symmetry of space group C2/c."]}, "run_times": {"this_property": ["r²SCAN single point (12 atoms, 36 k-points): 13 s on 4 vCPUs (AMD EPYC).", "r²SCAN single point (12 atoms, 140 k-points): 13 s on 16 vCPUs (AMD EPYC).", "r²SCAN single point with band energies, 3 runs (12 atoms, 72 k-points): from 10 s (bands at 15 k-points) to 19 s (bands at 197 k-points) on 16 vCPUs (AMD EPYC), summing to 43 s.", "r²SCAN+SOC single point with band energies, 11 runs (12 atoms, 60 k-points): from 25 s (bands at 71 k-points) to 1.7 min (bands at 88 k-points) on 16 vCPUs, summing to 10 min.", "Gaussian-process model of a hybrid's correction to the bands, 4 runs: 3 to 6 s each on 4 vCPUs (Intel Xeon), summing to 18 s.", "HSE06+SOC single point with band energies, 4 runs (12 atoms, 12 k-points, light settings): from 77 s to 2.2 min (both of those: bands at 9 k-points) on 32 vCPUs (Intel Xeon), summing to 7.5 min.", "BoltzTraP2, band interpolation and Boltzmann transport (12 atoms, 9 bands, 602 irreducible k-points): 6 s on 4 vCPUs (Intel Xeon).", "BoltzTraP2, band interpolation and search for valleys (12 atoms, 9 bands, 602 irreducible k-points): 4 s on 4 vCPUs (Intel Xeon).", "Together these used 7.0 vCPU-hours."]}}